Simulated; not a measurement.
{"formula": "Cr2AlC", "space_group": "P6_3/mmc", "property": "sound speeds, the Debye temperature, and rough estimates of the thermal conductivity", "method": {"name": "Christoffel's equation for sound, starting from the crystal as relaxed in PBEsol", "program": "dft", "run_in": "PBEsol", "by_quantity": ["Debye temperature, longitudinal speed of sound, transverse speed of sound: PBEsol, from the elastic constants"], "in_general": "The elastic constants, from strained cells in the ground state's own method, give the speeds and the Debye temperature. Cahill's model gives the conductivity of a glass, and Slack's formula a rough one for the crystal, with no scattering calculated and the anharmonicity guessed from Poisson's ratio. In our test on 51 measured crystals, with r²SCAN's elastic constants, Slack's was typically off by a factor of 2.6, either way. The ground state's own program gives the stresses. Our own scripts fit the elastic constants to them, and apply the published formulas."}, "structure": {"cell": {"a": 2.812, "c": 12.598}, "sites": [["Cr", "4f", "1/3", "2/3", 0.5844], ["Al", "2c", "1/3", "2/3", 0.25], ["C", "2a", 0, 0, 0]], "relaxed_in": "PBEsol", "starting_structure": "a calculated one from the Materials Project"}, "values": {"longitudinal_sound_speed_of_a_polycrystal_in_km/s": 8.5, "shear_sound_speed_of_a_polycrystal_in_km/s": 5.15, "Debye_mean_of_the_sound_speeds_in_km/s": 5.69, "highest_sound_speed_in_any_direction_in_km/s": 8.55, "lowest_sound_speed_in_any_direction_in_km/s": 4.96, "acoustic_impedance_of_a_polycrystal_in_MRayl": 46.8, "Debye_temperature_from_the_elastic_constants_in_K": 766, "least_lattice_thermal_conductivity_at_300_K_by_Cahill's_model_in_W/(m_K)": 1.53, "lattice_thermal_conductivity_at_300_K_by_Slack's_formula_in_W/(m_K)": null}, "notes_on_the_results": {"notes": ["Sound, from the elastic constants by the DFT code's PBEsol: in a polycrystal 8.50 km/s lengthwise and 5.15 in shear, from a bulk modulus of 203 GPa, a shear modulus of 146 GPa and a density of 5.51 g/cm³. Its acoustic impedance is 46.8 MRayl.", "The three waves' speeds in km/s are 8.47, 5.26 and 5.18 along a; 8.35, 5.18 and 5.18 along c. Over all directions they range from 4.96 to 8.55.", "Debye temperature: 766 K, from a mean speed of 5.69 km/s, which is over the single crystal's directions and weights the slowest waves most.", "Cahill's model gives 1.53 W/(m K) at 300 K for the conductivity that its lattice would have as a glass, which is roughly the least that it could have.", "In PBEsol it is a metal, whose electrons carry and scatter heat, so Slack's estimate is left out."]}, "run_times": {"this_calculation": ["PBEsol relaxation in a fixed cell for the elastic constants, 4 runs (8 atoms, 3,456 k-points): from 9 s (3 steps) to 58 s (4 steps) on 16 vCPUs, summing to 2.2 min."]}}